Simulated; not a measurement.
{"formula": "ScAl3C3", "space_group": "P6_3/mmc", "property": "refractive index and optical absorption", "method": {"name": "r²SCAN by independent particles, moved to HSE06's gap, without excitons, local fields, phonons or spin–orbit coupling", "program": "dft", "known_error": "In our tests on 54 crystals with direct gaps over 1.2 eV, it missed the refractive index measured below the gap by 3% on average, while Abbe numbers were about a quarter too high, and absorption near the edge was often only half the measured."}, "notes": ["The remaining notes are on the crystal's structure and ground state.", "In an intermetallic compound, boride, carbide or silicide of a transition metal, the gap in r²SCAN can be too wide as well as too narrow."], "structure": {"cell": {"a": 3.346, "c": 16.722}, "sites": [["Sc", "2a", 0, 0, 0], ["Al", "2c", "1/3", "2/3", 0.25], ["Al", "4f", "1/3", "2/3", 0.6295], ["C", "2d", "1/3", "2/3", 0.75], ["C", "4f", "1/3", "2/3", 0.0869]], "relaxed_in": "r²SCAN", "starting_structure": "a calculated one from the Materials Project"}, "values": {"refractive_index_at_long_wavelengths": 2.98, "electronic_permittivity": 8.9, "refractive_index_at_589_nm": 3.41, "refractive_index_at_589_nm_by_polarisation": {"across c": 3.36, "along c": 3.51}, "birefringence_at_long_wavelengths": 0.163, "birefringence_at_589_nm": 0.149, "abbe_number": null, "onset_of_direct_absorption_at_1_per_μm_eV": 2.31, "onset_above_band_gap_eV": 1.57, "onset_of_direct_absorption_at_10_per_μm_eV": 2.59, "direct_absorption_at_589_nm_per_μm": 0, "efficiency_of_an_ideal_solar_cell_0.5_μm_thick_by_direct_absorption_percent": 3.3}, "ground_state": {"method": "r²SCAN", "program": "dft", "energy_above_hull_meV_per_atom": 0, "magnetic_order": "none"}, "notes_on_the_results": {"notes": ["Every transition is moved up by 0.58 eV, which makes the least direct gap 2.31 eV, as in HSE06. The band gap in HSE06 is 0.74 eV, and without phonons nothing is absorbed between the two.", "The transition across r²SCAN's least direct gap, at M, is allowed: its Kane energy 2|p|²/m is 1.14 eV, as a mean over polarisations (1.7 across c and 0.00 along c).", "Some polarisation reaches 1 per μm at 2.31 eV, and at 2.56 eV all of them do, a spread of 0.25 eV. By axis, it is first reached at 2.31 eV across c and 2.56 eV along c.", "Up to 9 eV, the mean ε₂, smoothed, has peaks of 10 at 3.5 eV, 10 at 5.7 eV, 11 at 6.7 eV and 10 at 8.3 eV.", "The mean index rises by 0.6416 from 656 to 486 nm, for an Abbe number of 3.8, which doesn't count, since the crystal absorbs at or near those wavelengths.", "Sunlight (AM1.5G) offers 58.1 mA/cm² above the band gap of 0.74 eV, of which a film 500 nm thick on a mirror, with no reflection at its front, absorbs 8.7 by direct transitions. With only the radiative loss of a perfect absorber with that gap, a film's efficiency would be 3.3%. With so indirect a gap a real film also absorbs with a phonon's help, as silicon does, and could be far more efficient.", "The onsets share the error of HSE06's gap. In our tests on 27 semiconductors to which it gave under 1 eV, HSE06 missed the measured gap by 0.2 eV on average.", "The remaining notes are on the crystal's structure and ground state.", "The crystal's relaxation began in space group P6_3mc with 14 atoms in the primitive cell, and ended within 0.03 Å of the higher symmetry of space group P6_3/mmc."]}, "run_times": {"this_property": ["HSE06 single point (14 atoms, 128 k-points): 12 s on 16 vCPUs (AMD EPYC).", "r²SCAN single point with independent-particle optics, 2 runs (14 atoms, 363 k-points): 11 s (1 k-point for the optics, 30 empty bands) and 3.5 min (48 empty bands) on 4 vCPUs (AMD EPYC).", "Together these used 18 vCPU-minutes."]}}